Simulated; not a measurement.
{"formula": "ZrAgZn2", "space_group": "Fm-3m", "property": "relaxed structure and formation energy", "method": {"name": "r²SCAN", "program": "dft", "known_error": "On alloys and other crystals with few anions or none in our tests, it missed measured formation enthalpies by 0.05 eV per atom and volumes by 1.5% on average. Its competing phases and elements may have used any of our builds. Put on one zero, their energies agreed within 0.13 meV per atom in nine of ten, but about one magnetic run in fifty ended in another state."}, "notes": ["A learned potential took the relaxation's first steps, and DFT finished it. No distortion of lower symmetry was looked for, except any that an order of spins or orbitals brings, so the crystal may be unstable against one.", "The hull is built from a list of measured and predicted phases of these elements, in the same method. Most of those were relaxed by a learned potential and then loosely by DFT, which in a few left the potential's cell as it was.", "In our tests the cohesive energies of 22 transition metals missed by 0.4 eV per atom on average, and a compound carries its elements' errors in proportion.", "The states at the Fermi level are averaged over about 0.1 eV.", "The formation energy is relative to ω-Zr (lower in r²SCAN than its usual form), fcc Ag and hcp Zn.", "Our list of phases has no other structure of this formula, so none was compared."], "values": {"formation_energy_eV_per_atom": -0.178, "energy_above_hull_meV_per_atom": 103, "cohesive_energy_eV_per_atom": 3.05, "band_gap_eV": 0.0, "states_at_fermi_level_per_eV_per_atom": 0.43, "unenhanced_sommerfeld_coefficient_mJ_per_K2_per_mol_of_atoms": 1.0, "density_g_per_cm3": 8.25, "volume_Å3_per_atom": 16.59, "magnetic_order": "none", "dimensions_of_bonding": 3, "is_polar": false, "nearest_neighbours_Å": {"Ag–Zn": 2.78, "Zr–Zn": 2.78}, "neighbours": {"Zr": "8 Zn at 2.78 Å and 6 Ag at 3.21 Å", "Ag": "8 Zn at 2.78 Å and 6 Zr at 3.21 Å", "Zn": "4 Ag at 2.78 Å, 4 Zr at 2.78 Å and 6 Zn at 3.21 Å"}, "lowest_mixture_of_other_formulas": [{"formula": "ZrZn2", "space_group": "Fd-3m", "share_of_atoms": 0.75, "formation_energy_eV_per_atom": -0.374, "structure_is_from": "the Materials Project"}, {"formula": "Ag", "share_of_atoms": 0.25}], "energy_above_that_mixture_meV_per_atom": 103}, "structure": {"cell": {"a": 6.427}, "sites": [["Zr", "4a", 0, 0, 0], ["Ag", "4b", 0.5, 0.5, 0.5], ["Zn", "8c", 0.25, 0.25, 0.25]], "relaxed_in": "r²SCAN", "before_relaxation": {"source": "a calculated one from the Alexandria database", "space_group": "Fm-3m", "cell": {"a": 6.491}, "sites": [["Zr", "4a", 0, 0, 0], ["Ag", "4b", 0.5, 0.5, 0.5], ["Zn", "8c", 0.25, 0.25, 0.25]]}}, "notes_on_the_results": {"notes": ["No lower state came from starting with parallel or opposed spins."]}, "run_times": {"relaxation_and_ground_state": ["The learned potential PET-MAD, first guess at the structure, which DFT may not use (4 atoms): 11 s on 4 vCPUs (AMD EPYC).", "r²SCAN single point, 7 runs: from 5 s (4 atoms, 5×5×5 k-mesh, spin-polarised) to 17 s (8 atoms, 256 k-points, spin-polarised, light settings) on 4 vCPUs (Intel Xeon), summing to 60 s.", "r²SCAN relaxation, 2 runs (4 atoms, 4 steps): 8 s (8×8×8 k-mesh) and 12 s (15×15×15 k-mesh) on 4 vCPUs (Intel Xeon).", "r²SCAN single point with band energies (4 atoms, 9×9×9 k-mesh, bands at 132 k-points): 8 s on 4 vCPUs (Intel Xeon).", "Together these used 6.6 vCPU-minutes."]}}